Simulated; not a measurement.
{"formula": "MnRhTiO6", "space_group": "P-31c", "property": "electric field gradients and quadrupole couplings", "method": {"name": "r²SCAN+U (U = 1.7 eV on Mn and 1.4 eV on Ti)", "program": "dft", "known_error": "In our tests on 74 crystals, none a known magnet or with a U, 83 quadrupole couplings lay typically 10% from the measured ones, but small ones can be far off, and in four salts with nearly degenerate d orbitals Fe's Mössbauer splittings were mostly 1.6 to 3 times too large."}, "notes": ["The gradients are for atoms at rest. Vzz is the tensor's principal value of largest size. A coupling is the size of eQVzz/h, for the isotope's tabulated quadrupole moment Q (Stone, IAEA, INDC(NDS)-0833, 2021).", "The gradients are those of the magnetic state, whose order, uneven filling of the orbitals or slight distortion can give a site a gradient or an asymmetry that the structure's symmetry forbids. Where it makes a site's atoms differ, the largest is given. An NQR line leaves out the hyperfine field of that order, which would split it.", "The remaining notes are on the crystal's structure and ground state.", "r²SCAN+U can choose the wrong magnetic order, or give one to a crystal that really has none."], "caution": "Some of these results are doubtful; see the notes after them.", "values": {"sites": {"Mn": {"Vzz_1e21_V_per_m2": -0.09, "asymmetry": 0.0, "Vzz_axis": "along c", "isotope": "55Mn", "quadrupole_coupling_size_MHz": 0.685, "highest_NQR_line_MHz": 0.206}, "Rh": {"Vzz_1e21_V_per_m2": 7.23, "asymmetry": 0.0}, "Ti": {"Vzz_1e21_V_per_m2": -0.61, "asymmetry": 0.0, "isotope": "49Ti", "quadrupole_coupling_size_MHz": 3.65, "highest_NQR_line_MHz": 0.782}, "O": {"Vzz_1e21_V_per_m2": 8.99, "asymmetry": 0.68, "isotope": "17O", "quadrupole_coupling_size_MHz": 5.56, "highest_NQR_line_MHz": 1.55}}}, "structure": {"cell": {"a": 4.877, "c": 8.576}, "sites": [["Mn", "2b", 0, 0, 0], ["Rh", "2c", "1/3", "2/3", 0.25], ["Ti", "2d", "2/3", "1/3", 0.25], ["O", "12i", 0.0061, 0.3316, 0.6232]], "relaxed_in": "r²SCAN+U (U = 1.7 eV on Mn and 1.4 eV on Ti)", "starting_structure": "a calculated one from the Alexandria database"}, "ground_state": {"method": "r²SCAN+U", "program": "dft", "energy_above_hull_meV_per_atom": 128, "magnetic_order": "ferrimagnetic"}, "notes_on_the_results": {"notes": ["By Löwdin's projections, Mn's d orbitals hold 4.93 electrons, and dxy + dx²−y² − (dxz + dyz)/2 − dz² is −0.04, with z along the axis of Vzz. These counts move charge from anions to cations, so they compare only between sites with like neighbours, and to about 0.03 electron. A positive imbalance makes Vzz more positive, but uneven p orbitals, which aren't counted, often outweigh it.", "At Rh, Ti and O, a coarser mesh of k-points may change the gradient by up to a quarter, or by 0.04 × 10²¹ V/m² where it is small.", "The remaining notes are on the crystal's structure and ground state.", "The electrons with a U may settle in several states, and this is the lowest that a search found in this cell.", "The crystal comes out as a metal with its U, which suits insulators: a U favours moments, and an order of charges or orbitals that would open a gap can be missed.", "The ground state leaves out spin–orbit coupling, which is strong on Rh, and can change or remove the moments, and with them the order and any gap."]}, "run_times": {"this_property": ["r²SCAN+U single point with electric field gradients, 2 runs (18 atoms, spin-polarised): 40 s (600 k-points) and 86 s (1,296 k-points) on 16 vCPUs (Intel Xeon).", "r²SCAN+U single point (18 atoms, 600 k-points, spin-polarised): 54 s on 16 vCPUs (Intel Xeon).", "Together these used 48 vCPU-minutes."]}}